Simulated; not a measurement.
{"step": "MoOCl2* → MoOCl* + Cl*", "face": "tetragonal MoSi₂(112)", "about": "Part of a network of reactions for the thermal atomic layer deposition of MoSi2 on itself. The slab was cut from the crystal at rev-vdW-DF2's lattice (a = 3.215, c = 7.867 Å), and is 8.3 Å thick, with its lowest 57% of atoms held and Si outermost. In rev-vdW-DF2 it had the lowest surface energy of 19 endings of 9 low-index faces that aren't polar, each in its smallest cell, at chemical potentials midway between those of the film's equilibria with its two neighbouring solids. In rev-vdW-DF2's tests of this slab with Cl, CO and an adatom, a finer k-mesh than the energies' moved an energy of adsorption by up to 0.02 eV (1.8%), a wider cell (where the site was the same) by 0.03 eV (2.3%), and more held layers by 0.09 eV (7.4%), where the percentages are of those energies' mean size. Its outer atoms shift off their symmetric places, in patterns that lie within 0.02 eV a cell of one another. The film is taken to be this form of the crystal, though it may grow in another, or be amorphous.", "method": "Plane-wave PAW DFT in our DFT code. rev-vdW-DF2 made the structures and vibrations, from starts that learned potentials proposed, and r²SCAN+rVV10, optB88-vdW and RPBE are single points on those structures. optB88-vdW is close kin to rev-vdW-DF2, so their agreement shows little, and RPBE has no dispersion, so it binds large fragments too weakly. A star marks what is adsorbed. Each fragment is alone in its cell on a clean face, where a film that grows is crowded and rough. Energies are electronic, with no zero-point energy unless they say so. The slab is Mo24Si60, with its lowest 48 atoms held, in a cell of 1.24 nm² by 25 Å, with a dipole correction. Its k-mesh is 2×2 shifted for structures and 3×3 for energies, which are extrapolated from a Gaussian smearing of 0.2 eV. Each energy had a search for lower electronic states. rev-vdW-DF2's also tested for a magnet, and the other methods have spin only where it found one. Wavenumbers are with the slab held still, so by the reduced mass the stretch of a bond to one of its atoms is too low, by up to about half where that atom is much the lighter. Reactants and products are each at their lowest found, and apart, from runs that aren't among those timed here. Atoms count as bonded within 1.22 times the sum of their covalent radii plus 0.1 Å, and hollows of different stacking aren't told apart.", "search": "The learned potential PET-MAD began 18 scans and 40 guesses with the bonds half made, and refined the lowest, which it also tried at 24 other places. Another learned potential climbed from 32 copies of the lowest tops. DFT tried 3 of the lowest paths, and a lower one may exist. Moves between sites and conformers are taken to be faster than the step. One calculator jumped between all these structures, which is the likely cause of any warning on its trajectory's energy.", "known_errors": ["Against 15 barriers of small molecules on Ru, Rh, Ir and NiAl, derived from measurements (three are those of functionals that match molecular beams, one of them RPBE), the mean absolute error was 0.41 eV (46% of the mean size) in rev-vdW-DF2, 0.50 (55%) in r²SCAN+rVV10, 0.35 (39%) in optB88-vdW and 0.16 (18%) in RPBE. On average rev-vdW-DF2 put the 7 from the gas 0.56 eV (77%) too low, the 5 splittings on the surface 0.29 eV (31%) too low and the 3 recombinations 0.28 eV (22%) too high. In rev-vdW-DF2, 29 differences between them of over 0.2 eV (0.87 on average) were 58% off, and 86% had the right sign. So rev-vdW-DF2 missed our pass mark (0.2 eV and 25%, with differences under 50% off and 85% right in sign). RPBE met it. Trends between faces are barely tested. No measured case had a halogen, a precursor or a large ligand, or was on Mo or a silicide.", "In all 26 whole reactions that were checked against tabulated enthalpies (of metal halides, carbonyls and RuO₄), all four methods put the way from the gaseous precursor to the film too far uphill, by a mean 1.6 to 1.9 eV a molecule (47% to 57% of the mean size). Their spread doesn't show this error, and how it's shared among the steps is unknown.", "A random 162 steps were searched again on PET-MAD alone, about three times as hard and from another seed. In rev-vdW-DF2 its top was over 0.1 eV lower (about 14% of a typical barrier) in 24, and that much higher in 11. Only 10 of the lower ones were converged saddles that lead to the products, and those were at most 0.5 eV lower.", "As a test of the program alone, VASP made r²SCAN+rVV10 single points on the same structures for 1099 steps of smaller fragments without spin. Its barriers differed from our DFT code's by a mean 0.004 eV (0.6% of their mean size), and by at most 0.03."], "outcome": "The top is a saddle that was converged on DFT's forces, with a negative curvature along its mode. DFT relaxations from its two sides gave the structures before and after it. Those could stop at 0.05 eV/Å, so either may be a shelf and no true minimum.", "top_above_the_reactants_eV": {"rev-vdW-DF2": 0.14, "r²SCAN+rVV10": 0.14, "optB88-vdW": 0.1, "RPBE": 0.04, "range": "0.10 eV, 95% of their mean size (0.04 eV without RPBE)"}, "reaction_energy_eV": {"rev-vdW-DF2": -0.75, "r²SCAN+rVV10": -0.74, "optB88-vdW": -0.78, "RPBE": -1.07, "range": "0.33 eV, 40% of their mean size (0.04 eV without RPBE)", "signs": "agree"}, "rates": {"about": "By transition-state theory, at kT/h over the highest in free energy of the top and the two sides, with no tunnelling, diffusion or count of equivalent paths. Where two fragments meet, a constant is per site, and is to be multiplied by both coverages. The adsorbate's atoms vibrate harmonically on a rigid slab, with imaginary modes and those under 50 cm⁻¹ raised to that, which understates the entropy of what is loosely bound.", "°C": [200, 300, 400], "forward": {"rev-vdW-DF2_zero_point_change_to_the_top_eV": -0.01, "rev-vdW-DF2_prefactor_over_the_top_at_300_°C_per_s": "4.6e+12", "log10_rate_constant_per_s": {"rev-vdW-DF2": [11.3, 11.5, 11.7], "r²SCAN+rVV10": [11.3, 11.5, 11.7], "optB88-vdW": [11.6, 11.8, 12.0], "RPBE": [12.3, 12.4, 12.5], "range": [1.0, 0.9, 0.8], "range_without_RPBE": [0.3, 0.3, 0.3]}}, "backward": {"rev-vdW-DF2_zero_point_change_to_the_top_eV": -0.01, "rev-vdW-DF2_prefactor_over_the_top_at_300_°C_per_s": "2.0e+12", "log10_rate_constant_per_s": {"rev-vdW-DF2": [2.9, 4.5, 5.7], "r²SCAN+rVV10": [3.0, 4.6, 5.8], "optB88-vdW": [3.0, 4.6, 5.8], "RPBE": [0.6, 2.7, 4.1], "range": [2.4, 1.9, 1.7], "range_without_RPBE": [0.1, 0.1, 0.1]}}}, "in_rev-vdW-DF2": {"apart": {"MoOCl2*": "Mo to 2 Mo and 4 Si; Cl to 1 Si; O to 1 Mo and 1 Si", "MoOCl*": "Mo to 2 Mo and 5 Si; O to 1 Si", "Cl*": "Cl to 1 Si"}, "along_the_path": {"before": {"eV_against_the_top_on_the_structures_mesh": -0.14, "parting_Mo1–Cl3_Å": 2.58, "bonded": "Mo to 2 Mo and 4 Si; Cl to 1 Si; O to 1 Mo and 1 Si"}, "top": {"eV_against_the_top_on_the_structures_mesh": 0.0, "parting_Mo1–Cl3_Å": 3.2, "bonded": "Mo to 2 Mo and 5 Si; Cl to 1 Si; O to 1 Mo and 1 Si"}, "after": {"eV_against_the_top_on_the_structures_mesh": -0.53, "parting_Mo1–Cl3_Å": 3.8, "bonded": "Mo to 2 Mo and 5 Si; Cl to 1 Si; O to 1 Si"}}, "at_the_top": {"bonds_to_the_slab_Å": {"Mo1–Si(s)": [2.43, 2.53, 2.54, 2.68, 3.19], "Mo1–Mo(s)": [3.08, 3.1], "Cl3–Si(s)": [2.15], "O4–Si(s)": [1.66], "O4–Mo(s)": [2.34]}, "own_bonds_Å": {"Mo1–Cl2": 2.33, "Mo1–O4": 2.07}, "bader_charge_e": -1.79, "bader_charges_e": {"Mo1": 0.8, "Cl2": -0.53, "Cl3": -0.7, "O4": -1.36}, "work_function_eV": {"clean": 4.58, "with_it": 5.14}, "d_band_centre_of_the_bonded_atoms_when_clean_eV": -0.28, "largest_move_of_a_slab_atom_Å": 0.33, "wavenumbers_cm-1": "54i 42 67 95 147 164 198 242 291 343 384 662", "structure_Å": "Mo1 0.00 0.00 0.76; Cl2 0.91 1.06 2.62; Cl3 -2.71 0.74 2.30; O4 1.29 -1.62 0.89; Si(s) -0.14 -0.16 -1.77; Mo(s) -0.90 2.27 -1.16; Mo(s) 2.30 -0.89 -1.09; Si(s) 1.52 1.49 -0.42; Si(s) -1.67 -1.73 -0.42; Si(s) -2.39 0.63 0.18; Si(s) 0.99 -2.92 -0.08"}}, "run_times": ["a search for a fragment's poses with the learned potential PET-MAD (88 atoms): 473 s on 16 vCPUs (AMD EPYC).", "a search for a step's saddles with the learned potential PET-MAD (88 atoms): 763 s on 16 vCPUs (AMD EPYC).", "rev-vdW-DF2 search for a saddle and its ends in our DFT code, with the learned potential PET-MAD choosing the steps, 2 runs (88 atoms): 163 to 1,633 s each on 16 vCPUs (AMD EPYC).", "rev-vdW-DF2 relaxation of a slab in our DFT code (84 atoms): 23 s on 16 vCPUs (AMD EPYC).", "rev-vdW-DF2 single point on a slab in our DFT code, with a search for lower electronic states, 3 runs (84 to 88 atoms): 16 to 241 s each on 16 vCPUs (AMD EPYC).", "r²SCAN+rVV10 single point on a slab in our DFT code, with a search for lower electronic states, 2 runs (84 to 88 atoms): 92 to 124 s each on 16 vCPUs (AMD EPYC).", "optB88-vdW single point on a slab in our DFT code, with a search for lower electronic states, 2 runs (84 to 88 atoms): 29 to 39 s each on 16 vCPUs (AMD EPYC).", "RPBE single point on a slab in our DFT code, with a search for lower electronic states, 2 runs (84 to 88 atoms): 33 to 41 s each on 16 vCPUs (AMD EPYC).", "searches for saddles and their ends with a learned potential, and not DFT (88 atoms): 13 s on one shared H100.", "rev-vdW-DF2 force constants of an adsorbate by finite differences in our DFT code (88 atoms): 725 s on 16 vCPUs (AMD EPYC)."]}